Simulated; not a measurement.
{"formula": "CsAgBe2Cl6", "space_group": "C2/c", "property": "Bader charges", "method": {"name": "r²SCAN+rVV10, with Bader's analysis of the density", "program": "our DFT code", "known_error": "In our tests on over 100 crystals, our DFT code's and VASP's mean charges of an element differed by 0.01 e in the median, and by about 0.3 e at most, in perchlorates, where our DFT code's match a calculation with all the electrons."}, "notes": ["Sites are numbered by element in the order of the structure's list, and are given only where an element's atoms differ by 0.05 e or more.", "A Bader charge is not an oxidation state: in a salt it's usually smaller, and in an alloy it also counts how the atoms share the space.", "Our own script averages the atoms' charges, and gives any maximum of the density on a bond between two like atoms of a non-metal or metalloid to those atoms.", "The remaining notes are on the crystal's structure and ground state.", "r²SCAN+rVV10 puts Cu's and Ag's filled d levels too high, so such a compound's gap is typically 1 to 2 eV too narrow, and can close."], "caution": "The crystal's structure or ground state is in some doubt; see the notes after the results.", "values": {"mean_charges_e": {"Cs": 0.9, "Ag": 0.61, "Be": 1.72, "Cl": -0.82}, "charges_of_unlike_sites_e": {"Cl1": -0.8, "Cl2": -0.86, "Cl3": -0.81}, "mean_basin_volumes_Å3": {"Cs": 39.3, "Ag": 20.3, "Be": 2.0, "Cl": 33.6}}, "structure": {"cell": {"a": 8.726, "b": 18.025, "c": 7.453, "beta": 110.98}, "sites": [["Cs", "4e", 0, 0.1465, 0.25], ["Ag", "4e", 0, 0.5187, 0.25], ["Be", "8f", 0.1951, 0.3762, 0.202], ["Cl", "8f", -0.0209, 0.3818, -0.0003], ["Cl", "8f", 0.2002, 0.2162, 0.7226], ["Cl", "8f", 0.1967, 0.0313, 0.6903]], "relaxed_in": "r²SCAN+rVV10", "starting_structure": "a calculated one from the Alexandria database"}, "ground_state": {"method": "r²SCAN+rVV10", "program": "our DFT code", "energy_above_hull_meV_per_atom": 87, "magnetic_order": "none"}, "notes_on_the_results": {"notes": ["The basins leave out 3% of the cell, where the density is under 0.001 electrons per bohr³.", "The remaining notes are on the crystal's structure and ground state.", "The crystal's relaxation moved far from the starting structure."]}, "run_times": {"this_property": ["Our DFT code, r²SCAN+rVV10 single point with Bader charges (20 atoms, 80 k-points): 12 s on 16 vCPUs (AMD EPYC)."]}}